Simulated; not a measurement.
{"formula": "KSr2NpCl8", "space_group": "P2/m", "property": "magnetic ordering temperature, exchange couplings and magnons", "method": {"name": "r²SCAN+U (U = 1 eV on Np) fit to collinear orders' energies, with a classical Monte Carlo", "program": "The DFT code and UppASD 6.0.2", "known_error": "Our tests had too few crystals with such spins to give its error."}, "notes": ["These values belong to the calculated collinear order, which may well not be the real one, and another order would have others.", "The couplings are from the energies of collinear orders, with the relaxed crystal held. 14 runs were made, in cells of up to 24 atoms. The k-meshes have 12 to 16 points.", "The Curie–Weiss temperature is much rougher than an ordering temperature, and can have the wrong sign where couplings compete.", "With the same couplings, quantum spins S would have mean-field and Curie–Weiss temperatures (S + 1)/S times as large as these classical ones.", "With a U the couplings and magnons may still be too strong. Classical spins order too low, which can hide that in the temperature.", "The remaining notes are on the crystal's structure and ground state.", "The ground state's moments on neptunium are the spins alone, without the orbital moments that spin–orbit coupling brings. The real moments on neptunium, and their order, may be quite different, or they may vanish.", "With spin–orbit coupling a gap in r²SCAN+U is usually too narrow, so it needn't be nearer the real one than the gap without.", "r²SCAN+U can choose the wrong magnetic order, or give one to a crystal that really has none."], "caution": "Some of these results are doubtful; see the notes after them.", "values": {"curie_temperature_K": null}, "structure": {"cell": {"a": 6.656, "b": 8.996, "c": 6.652, "beta": 90.24}, "sites": [["K", "1a", 0, 0, 0], ["Sr", "2l", 0.5, 0.2455, 0.5], ["Np", "1b", 0, 0.5, 0], ["Cl", "2m", 0.2681, 0, 0.3635], ["Cl", "2n", 0.2591, 0.5, 0.3354], ["Cl", "4o", 0.2405, 0.2796, 0.8476]], "relaxed_in": "r²SCAN+U (U = 1 eV on Np)", "starting_structure": "a calculated one from the Alexandria database"}, "ground_state": {"method": "r²SCAN+U", "program": "dft", "energy_above_hull_meV_per_atom": 69, "magnetic_order": "ferromagnetic", "kind_of_order_is_decided_in_this_method": false}, "notes_on_the_results": {"notes": ["Because of the f moments of Np, none of the figures below is given as a value.", "They are fitted to E = −Σ J e·e over pairs of unit vectors, so a positive J favours parallel spins. There are 4 couplings, out to 9.4 Å, which take in those of longer bonds. The fit misses the energies by 0.00 meV per spin, where those energies span 0.04 meV per spin. The spins are Np 4.0 μB, by the orders' net moments. Spin–orbit coupling is left out, and the functional describes the f moments of Np badly, so what follows may be far from the truth.", "The chief couplings in meV, each with the first atom's number of such neighbours: Np–Np +0.01 (2 at 6.65 Å), 0.00 (2 at 6.65 Å), 0.00 (2 at 9.00 Å), +0.01 (2 at 9.39 Å).", "All of one atom's couplings add up to: Np +0.04 meV.", "In the model this order is stable against every small turn, so no spiral, canting or other order lies lower.", "In a classical Monte Carlo (UppASD) it orders at 0.07 K, against 0.14 K in mean field. In one direction the order has next to no stiffness, so the Monte Carlo's figure depends much on the shape of the sample that was simulated, and isn't given as a value. The Curie–Weiss temperature is +0.14 K for these classical spins.", "Magnons, by UppASD's linear spin-wave theory without anisotropy: their band is 0.04 meV wide, and the long waves depend too much on distant couplings to be settled.", "The remaining notes are on the crystal's structure and ground state.", "The magnetic order is undecided, since the lowest states are too close to rank with confidence."]}, "run_times": {"this_property": ["r²SCAN+U single point, 10 runs (24 atoms, 12 k-points, spin-polarised): 35 s to 1.9 min each on 4 vCPUs, summing to 14 min.", "r²SCAN+U single point, 4 runs (24 atoms, 16 k-points, spin-polarised): 19 to 38 s each on 16 vCPUs, summing to 2.0 min.", "UppASD, classical Heisenberg Monte Carlo temperature scan with the model's ground state and spin waves (1 spin and 4 couplings per cell, supercells of some thousands of spins): 20 s on 16 vCPUs (AMD EPYC).", "Together these used 94 vCPU-minutes."]}}